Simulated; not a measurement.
{"formula": "TmFe4Al8", "space_group": "I4/mmm", "property": "magnetic moments under pressure", "method": {"name": "r²SCAN, from cells of slightly less and more volume with the shape and atoms relaxed, at 0 K", "program": "our DFT code", "known_error": "In our tests of r²SCAN on three strongly magnetic metals, the net moment's fall with pressure was within 12% of the measured one in two of them, but three times too small in YFe₂, and in 29 crystals whose d ln m/d ln V was 1 or more, another meta-GGA found no magnetic order in half, and typically differed by a factor of two in the rest; none of those tests used our PAW files with 4f in the core."}, "notes": ["The remaining notes are on the crystal's structure and ground state.", "Tm is calculated as trivalent, with its 4f electrons held in the core, so their moment and levels are left out. Its PAW file is pslibrary's, regenerated with an added f projector that was set by agreement with VASP.", "r²SCAN can give a metal moments that are too large, or that the real one lacks, and can choose the wrong order."], "caution": "The crystal's structure or ground state is in some doubt; see the notes after the results.", "structure": {"cell": {"a": 8.676, "c": 4.988}, "sites": [["Tm", "2a", 0, 0, 0], ["Fe", "8f", 0.25, 0.25, 0.25], ["Al", "8i", 0.3406, 0, 0], ["Al", "8j", 0.2788, 0.5, 0]], "relaxed_in": "r²SCAN", "starting_structure": "a calculated one from the Materials Project"}, "values": {"log_moment_slope_with_log_volume": 1.56, "hydrostatic_bulk_modulus_GPa": 120}, "ground_state": {"method": "r²SCAN", "program": "our DFT code", "energy_above_hull_meV_per_atom": 0, "magnetic_order_without_4f_moments": "ferromagnetic", "kind_of_order_is_decided_in_this_method": false}, "notes_on_the_results": {"notes": ["With 2% less and more volume (steps of 0.02 in ln V), and the shape and atoms relaxed, in the same magnetic order, the pressure changes by +2.51 and −2.29 GPa, which is a bulk modulus of 120 GPa. Each 1% of volume changes a by 0.33% and c by 0.35%.", "The integral of the spin density's size, which is 0.73 μB per atom, changes by −3.05% when squeezed and by +3.18% when stretched, so d ln m/d ln V is 1.56. The net moment changes by −0.215 and +0.215 μB per formula unit.", "The remaining notes are on the crystal's structure and ground state.", "The magnetic order is undecided, since the lowest states are too close to rank with confidence."]}, "run_times": {"this_property": ["Our DFT code, r²SCAN relaxation in a fixed cell, 5 runs (13 atoms, 500 k-points, spin-polarised): from 15 s (2 steps) to 32 s (3 steps) on 16 vCPUs (AMD EPYC), summing to 2.0 min."]}}